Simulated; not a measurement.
{"formula": "YCl2F", "space_group": "Immm", "property": "electric field gradients and quadrupole couplings", "method": {"name": "r²SCAN+rVV10", "program": "dft", "known_error": "In our tests on 74 crystals, 83 quadrupole couplings of various elements lay typically 10% from the measured ones, and within 25% four times in five, though small ones can be far off."}, "notes": ["The gradients are for atoms at rest. Vzz is the tensor's principal value of largest size. A coupling is the size of eQVzz/h, for the isotope's tabulated quadrupole moment Q (Stone, IAEA, INDC(NDS)-0833, 2021).", "The remaining notes are on the crystal's structure and ground state.", "The gap of a halide in r²SCAN+rVV10 is typically 25 to 35% too narrow, by our tests."], "caution": "The crystal's structure or ground state is in some doubt; see the notes after the results.", "values": {"sites": {"Y": {"Vzz_1e21_V_per_m2": -8.78, "asymmetry": 0.64}, "Cl": {"Vzz_1e21_V_per_m2": -4.63, "asymmetry": 0.53, "Vzz_axis": "along b", "isotope": "35Cl", "quadrupole_coupling_size_MHz": 9.15, "highest_NQR_line_MHz": 4.79}, "F": {"Vzz_1e21_V_per_m2": 3.59, "asymmetry": 0.05}}}, "structure": {"cell": {"a": 3.998, "b": 4.311, "c": 11.305}, "sites": [["Y", "2a", 0, 0, 0], ["Cl", "4j", 0.5, 0, 0.1548], ["F", "2d", 0.5, 0, 0.5]], "relaxed_in": "r²SCAN+rVV10", "starting_structure": "a calculated one from the Alexandria database"}, "ground_state": {"method": "r²SCAN+rVV10", "program": "dft", "energy_above_hull_meV_per_atom": 57, "magnetic_order": "none"}, "notes_on_the_results": {"notes": ["By Löwdin's projections, Cl's p orbital along the axis of Vzz holds 1.88 electrons, and the two across it 1.80 each on average. These counts move charge from anions to cations, so they compare only between sites with like neighbours, and to about 0.03 electron. In our tests an imbalance of under 0.2 electron followed the gradient poorly.", "The remaining notes are on the crystal's structure and ground state.", "Another structure of this formula, one built by analogy with a form of TbCl₂F, in space group C2/c, lies 53 meV per atom below the crystal."]}, "run_times": {"this_property": ["r²SCAN+rVV10 single point with electric field gradients (4 atoms, 400 k-points): 8 s on 4 vCPUs (Intel Xeon).", "r²SCAN+rVV10 single point (4 atoms, 400 k-points): 8 s on 4 vCPUs (Intel Xeon).", "Together these used 64 vCPU-seconds."]}}